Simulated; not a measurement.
{"formula": "Cs4NaCd3F12", "space_group": "Im-3m", "property": "orbital make-up of the electronic states", "method": {"name": "r²SCAN, with Löwdin's projections of the states", "program": "our DFT code", "known_error": "In our tests on 61 crystals, our DFT code and VASP agreed within 0.05 eV on a centre and 1 point on a share nine times in ten, but another choice of orbitals often changes a share by 10 to 60% of itself, and typically moves a centre by 0.1 eV, or by 0.3 for an early metal's d and 0.7 for a metal's p."}, "notes": ["Our DFT code projects the states on free atoms' orbitals, made orthogonal by Löwdin's method, and our own script averages over energy, so counts and shares are approximate.", "A shell's centre is the mean energy of the middle 80% of its filled states, over all its element's atoms, and its marks are the means around their 10% and 90% points. Its count includes its share of the bonds, so a formally empty shell has one too.", "What a shell has below the lowest energy that is counted, as in the 2s bands of N, O and F, is left out, so its count can be short.", "In our tests against measurement (in arXiv:1505.05245 and arXiv:2007.11150), r²SCAN put the d states of Zn and Cd 1.6 to 3.2 eV too high.", "Energies are from the Fermi level, and states are counted down to −12 eV, or −17 for Cs 5p and Cd 4d. A shell may have gaps between its marks, so its centre is a mean and needn't be a level. Weight in a distant band can pull a mark far out, and the centre too.", "Densities of states are of both spins, and are converged to about 5%, except beside narrow peaks and in dips. Those at the Fermi level are averaged over about 0.1 eV, so beside a steep edge they take in its tail.", "The empty d shell of Cs isn't projected on, though those of Ca, Sr and Ba are. So the other atoms' figures take in part of that weight, and can read up to about a fifth higher than they would beside one of those three.", "The rest of the states lies in shells that aren't named, such as most elements' outer s, or in no orbital, as between the atoms. Most metals' empty p shells aren't projected on, so their neighbours' counts and shares take in part of that weight.", "These states are calculated without spin–orbit coupling, which would split Cs 5p.", "The remaining notes are on the crystal's structure and ground state.", "Without a U, r²SCAN can turn an insulating oxide or halide with moments into a metal.", "r²SCAN can give a metal moments that are too large, or that the real one lacks, and can choose the wrong order."], "caution": "The crystal's structure or ground state is in some doubt; see the notes after the results.", "structure": {"cell": {"a": 8.935}, "sites": [["Cs", "8c", 0.25, 0.25, 0.25], ["Na", "2a", 0, 0, 0], ["Cd", "6b", 0, 0.5, 0.5], ["F", "12d", 0.25, 0, 0.5], ["F", "12e", 0.2609, 0, 0]], "relaxed_in": "r²SCAN", "starting_structure": "a calculated one from the Alexandria database"}, "values": {"filled_shells": {"Cs 5p": {"electrons_per_atom": 5.9, "centre_eV": -4.83, "lower_mark_eV": -5.4, "upper_mark_eV": -3.6}, "Cd 4d": {"electrons_per_atom": 9.9, "centre_eV": -5.4, "lower_mark_eV": -6.0, "upper_mark_eV": -3.0}, "F 2p": {"electrons_per_atom": 5.8, "centre_eV": -1.54, "lower_mark_eV": -3.9, "upper_mark_eV": -0.8}}, "states_at_the_fermi_level_per_eV_per_atom": 0.33, "mean_states_per_eV_per_atom_in_ranges_from_the_fermi_level": {"−1.5 to 0 eV": 1.46, "−0.3 to 0 eV": 0.36, "0 to 0.3 eV": 0.17, "0 to 1.5 eV": 0.033}, "shares_at_the_fermi_level_percent": {"F 2p": 78, "Cd 4d": 20, "the rest": 1}, "states_at_the_fermi_level_per_eV_per_atom_of_its_element": {"Cd 4d": 0.45, "F 2p": 0.43}}, "ground_state": {"method": "r²SCAN", "program": "our DFT code", "energy_above_hull_meV_per_atom": 0, "magnetic_order": "ferromagnetic", "kind_of_order_is_decided_in_this_method": false}, "notes_on_the_results": {"notes": ["Within 1.5 eV of the Fermi level the density of states, per eV and atom and averaged over about 0.1 eV, is highest (3.49) at −1.30 eV. It stays above half of that from −1.73 to −0.83 eV, which reaches beyond those 1.5 eV. Within 1.5 eV of the Fermi level it is lowest (0.000) at the upper end of that range.", "The remaining notes are on the crystal's structure and ground state.", "The ground state's Fermi level lies about 0.1 eV below a gap of about 5.0 eV, with 1 hole between them for every 20 atoms. A functional without exact exchange, or a high symmetry, can spread out a carrier that the real crystal traps."]}, "run_times": {"this_property": ["Our DFT code, r²SCAN single point with density of states (20 atoms, 6×6×6 k-mesh, 11×11×11 k-mesh for the density of states, spin-polarised): 54 s on 16 vCPUs (Intel Xeon)."]}}